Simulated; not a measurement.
{"formula": "Hf4NiCuAs2", "space_group": "Pm", "property": "magnetic ground state among collinear orders", "method": {"name": "r²SCAN", "program": "dft", "known_error": "On metals of V to Ni other than oxides and halides in our tests, it told rightly whether a magnet has a net moment or is an antiferromagnet in 82 of 96, made strong magnets' net moments 14% too large on average, and gave moments to 13 of 22 that have no magnetic order. Its competing phases and elements may have used any of our builds. Put on one zero, their energies agreed within 0.13 meV per atom in nine of ten, but about one magnetic run in fifty ended in another state."}, "notes": ["The moments are spins alone, and a site's is that within a sphere whose radius is about 0.4 of its atom's shortest bond.", "A label such as Hf1 counts that element's sites, in the structure's order.", "The values with spin–orbit coupling rest on a further run, with no atom moved and the spins started along c. All the others leave it out.", "The polarisation is averaged over about 0.1 eV.", "Moments that are too large can reverse the polarisation's sign, as they do in iron.", "In our tests r²SCAN made most magnetic metals' net moments too large, a few by over half. A weak moment can be several times too large, and even a large one may not be real."], "caution": "Some of these results are doubtful; see the notes after them.", "structure": {"cell": {"a": 5.278, "b": 3.659, "c": 7.577, "beta": 109.68}, "sites": [["Hf", "1a", 0, 0, 0], ["Hf", "1a", 0.4845, 0, 0.4995], ["Hf", "1b", 0.0663, 0.5, 0.6541], ["Hf", "1b", 0.5416, 0.5, 0.1349], ["Ni", "1a", 0.4078, 0, 0.8632], ["Cu", "1b", 0.1404, 0.5, 0.2822], ["As", "1a", 0.9024, 0, 0.3634], ["As", "1b", 0.6398, 0.5, 0.7825]], "relaxed_in": "r²SCAN", "starting_structure": "a calculated one from the Open Quantum Materials Database"}, "values": {"magnetic_order": "ferromagnetic", "kind_of_order_is_decided_in_this_method": false, "net_moment_μB_per_formula_unit": 0.27, "magnetisation_T": 0.023, "site_moments_μB": {"Hf1": 0.03, "Ni": 0.11}, "spin_polarisation_at_fermi_level_percent": 2, "with_spin_orbit": {"net_spin_moment_μB_per_formula_unit": 0.2}, "without_it_on_the_same_k_points": {"net_spin_moment_μB_per_formula_unit": 0.21}, "list_of_orders": [{"order": "parallel spins", "energy_meV_per_magnetic_atom": 0}, {"order": "no moments", "energy_meV_per_magnetic_atom": 1.2}]}, "ground_state": {"method": "r²SCAN", "program": "dft", "energy_above_hull_meV_per_atom": 9}, "notes_on_the_results": {"notes": ["By their coarse meshes of k-points, the list's energies can be several meV off.", "The magnetic order is undecided, since the lowest states are too close to rank with confidence. The values are for one of them. DFT often gives a metal weak moments that the real one lacks, so this one's may not be real.", "No state is clearly lower than this one, of those found from seven collinear starts. The list's distances and energies, per Ni, are from rougher runs with fewer k-points, on the structure relaxed from parallel spins. With the full k-points, and relaxed only where that promised a gain, the best other state lies 2.1 meV per Ni higher. One rougher run, whose opposed spins are slight within the atomic spheres, ended 0.1 meV per Ni above parallel spins, and isn't counted among the other states."]}}